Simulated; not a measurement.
{"formula": "AlTi4Te8", "space_group": "F-43m", "property": "magnetocrystalline anisotropy and orbital moments", "method": {"name": "r²SCAN with spin–orbit coupling, by second variation with a local stand-in for r²SCAN's exchange–correlation kernel in the spins' response", "program": "dft", "known_error": "Our tests hardly cover such a crystal, and so don't give its error."}, "notes": ["Orbital moments are means over a site's atoms, within atomic spheres, in second variation, and positive where parallel to the atom's spin.", "The finest k-mesh has 200 points, with 373 empty bands and a smearing of 0.05 eV.", "The anisotropy is for 0 K, and includes the dipolar energy. We haven't tested the orbital moments against measurements.", "An element's sites are numbered as they come in the structure.", "The remaining notes are on the crystal's structure and ground state.", "r²SCAN+rVV10 can choose the wrong magnetic order, or give one to a crystal that really has none."], "caution": "Some of these results are doubtful; see the notes after them.", "structure": {"cell": {"a": 11.261}, "sites": [["Al", "4a", 0, 0, 0], ["Ti", "16e", 0.3917, 0.3917, 0.3917], ["Te", "16e", 0.1346, 0.1346, 0.1346], ["Te", "16e", 0.6304, 0.6304, 0.6304]], "relaxed_in": "r²SCAN+rVV10", "starting_structure": "a calculated one, made by putting other elements into a structure from the Materials Project or the Crystallography Open Database and relaxing it with the learned potential PET-OMat"}, "values": {"anisotropy_constant_MJ_per_m3": -0.18, "anisotropy_energy_meV_per_magnetic_atom": -0.13, "easy_plane_at_right_angles_to": "[1 −1 −1]", "direction_is_clear_of_the_known_error": null, "orbital_moments_μB": {"spins along [1 −1 −1]": {"Ti": -0.002, "Te2": 0.002}, "spins along [110]": {"Ti": -0.016, "Te2": 0.003}}}, "ground_state": {"method": "r²SCAN+rVV10", "program": "dft", "energy_above_hull_meV_per_atom": 7, "magnetic_order": "antiferromagnetic"}, "notes_on_the_results": {"notes": ["In the calculated order, spins are parallel out to 4.51 Å, and opposed in half of the Ti–Ti pairs at 6.92 Å and in half at 7.96 Å. That leaves out the Ti atoms with smaller moments. The real crystal's pattern can be another.", "These values may be far off, even in sign, since it is an insulator whose Ti has 0 of one spin's d orbitals, and none of the other's, over 80% full.", "Spin–orbit coupling is added to the collinear state by second variation. In r²SCAN the spin moments within atomic spheres are Ti ±0.77 and ±0.27; Te2 ±0.05 μB. Without spin–orbit coupling, and on a rough k-mesh, the gap is about 0.3 eV.", "The spins come out lying in the plane at right angles to [1 −1 −1]. Along [1 −1 −1] they cost 0.135 meV per magnetic atom more, so K = −0.182 MJ/m³, to within about 0.006 from the k-points and their smearing. In our tests on insulators semilocal functionals have missed by as much as this K, so which direction is easiest is in some doubt. The order has less symmetry than the crystal, and this is for the domain whose spins are reversed by the shortest step along [011] and kept by that along [101].", "In meV per magnetic atom, the energy along [110] less that along [1 −1 −1] is made of −0.132 from spin–orbit coupling in second variation and −0.003 from the dipolar fields of every atom's moment, an anion's too (without a sample's shape). Half the change in each element's spin–orbit energy is Al +0.000, Ti +0.007, Te −0.125. That splits what two elements cause together equally between them, and would add up to the first part if second order were exact.", "The DFT code's own check of how the spins respond is poor here, so second variation may be far off a self-consistent result.", "The remaining notes are on the crystal's structure and ground state.", "In its magnetic order, a distortion strains the crystal by up to 0.2% and shifts atoms by up to 0.09 Å, which is averaged out in the structure that is given.", "Calculated moments can open a gap as narrow as this crystal's in one that is really a metal, as r²SCAN's do in TaSe₂, though a real gap may also be wider."]}, "run_times": {"this_property": ["r²SCAN single point with force-theorem magnetic anisotropy, 2 runs (26 atoms, 25 k-points, spin-polarised): 4.2 min and 21 min (200-point k-mesh for the non-self-consistent bands) on 16 vCPUs (Intel Xeon).", "pymatgen, Ewald sums of magnetic dipoles: 1 s on 4 vCPUs (Intel Xeon).", "Together these used 6.8 vCPU-hours."]}}